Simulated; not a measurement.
{"formula": "La4RhGa3", "space_group": "Pmm2", "property": "relaxed structure and formation energy", "method": {"name": "r²SCAN", "program": "dft", "known_error": "On alloys and other crystals with few anions or none in our tests, it missed measured formation enthalpies by 0.05 eV per atom and volumes by 1.5% on average. Its competing phases and elements may have used any of our builds. Put on one zero, their energies agreed within 0.13 meV per atom in nine of ten, but about one magnetic run in fifty ended in another state."}, "notes": ["The hull is built from a list of measured and predicted phases of these elements, in the same method. Most of those were relaxed by a learned potential and then loosely by DFT, which in a few left the potential's cell as it was.", "In our tests the cohesive energies of 22 transition metals missed by 0.4 eV per atom on average, and a compound carries its elements' errors in proportion.", "The states at the Fermi level are averaged over about 0.1 eV.", "A label such as La1 counts that element's sites, in the structure's order.", "The formation energy is relative to double hcp La, fcc Rh and α-Ga.", "Our list of phases has no other structure of this formula, so none was compared."], "caution": "Some of these results are doubtful; see the notes after them.", "structure": {"cell": {"a": 4.281, "b": 4.544, "c": 10.98}, "sites": [["La", "1a", 0, 0, 0], ["La", "1b", 0, 0.5, 0.475], ["La", "1c", 0.5, 0, 0.7003], ["La", "1d", 0.5, 0.5, 0.2038], ["Rh", "1a", 0, 0, 0.2531], ["Ga", "1b", 0, 0.5, 0.7742], ["Ga", "1c", 0.5, 0, 0.4006], ["Ga", "1d", 0.5, 0.5, 0.9136]], "relaxed_in": "r²SCAN", "before_relaxation": {"source": "a calculated one from the Alexandria database", "space_group": "Pmm2", "cell": {"a": 4.281, "b": 4.503, "c": 11.084}, "sites": [["La", "1a", 0, 0, 0], ["La", "1b", 0, 0.5, 0.4808], ["La", "1c", 0.5, 0, 0.7018], ["La", "1d", 0.5, 0.5, 0.2067], ["Rh", "1a", 0, 0, 0.2598], ["Ga", "1b", 0, 0.5, 0.7753], ["Ga", "1c", 0.5, 0, 0.4071], ["Ga", "1d", 0.5, 0.5, 0.9172]]}}, "values": {"formation_energy_eV_per_atom": -0.692, "energy_above_hull_meV_per_atom": 30, "cohesive_energy_eV_per_atom": 4.4, "band_gap_eV": 0.0, "states_at_fermi_level_per_eV_per_atom": 0.84, "unenhanced_sommerfeld_coefficient_mJ_per_K2_per_mol_of_atoms": 1.98, "density_g_per_cm3": 6.75, "volume_Å3_per_atom": 26.7, "magnetic_order": "ferromagnetic", "kind_of_order_is_decided_in_this_method": false, "net_moment_μB_per_formula_unit": 0.4, "dimensions_of_bonding": 3, "is_polar": true, "nearest_neighbours_Å": {"Ga–Ga": 2.63, "Rh–Ga": 2.68, "La–Rh": 2.78, "La–Ga": 3.14}, "neighbours": {"La1": "1 Rh at 2.78 Å, 6 Ga (4 at 3.26 and 2 at 3.36 Å) and 6 La (4 at 3.84 and 2 at 3.93 Å)", "La2": "5 Ga (4 at 3.23 and 1 at 3.29 Å), 2 Rh at 3.33 Å and 6 La (2 at 3.67 and 4 at 3.98 Å)", "La3": "7 Ga (4 at 3.23, 2 at 3.26 and 1 at 3.29 Å) and 6 La (2 at 3.93 and 4 at 3.98 Å)", "La4": "3 Ga (2 at 3.14 and 1 at 3.19 Å), 4 Rh at 3.17 Å and 6 La (2 at 3.67 and 4 at 3.84 Å)", "Rh": "2 Ga at 2.68 Å and 7 La (1 at 2.78, 4 at 3.17 and 2 at 3.33 Å)", "Ga1 and Ga3": "2 Ga at 2.63 Å (109° apart) and 7 La at 3.19 to 3.36 Å", "Ga2": "2 Rh at 2.68 Å (106° apart) and 7 La (2 at 3.14, 4 at 3.23 and 1 at 3.29 Å)"}, "lowest_mixture_of_other_formulas": [{"formula": "LaGa", "space_group": "Cmcm", "share_of_atoms": 0.583, "formation_energy_eV_per_atom": -0.69, "structure_is_from": "the Materials Project"}, {"formula": "La5Rh3Ga2", "space_group": "I2_13", "share_of_atoms": 0.417, "formation_energy_eV_per_atom": -0.767, "structure_is_by_analogy": true}], "energy_above_that_mixture_meV_per_atom": 30}, "notes_on_the_results": {"notes": ["DFT reaches this structure both by itself and after a learned potential has taken the relaxation's first steps. No distortion of lower symmetry was looked for, except any that an order of spins or orbitals brings, so the crystal may be unstable against one.", "The relaxed crystal is itself among the listed phases, one from Alexandria.", "The magnetic order is undecided, since the lowest states are too close to rank with confidence. DFT often gives a metal weak moments that the real one lacks, so this one's may not be real."]}, "run_times": {"relaxation_and_ground_state": ["The learned potential PET-MAD, first guess at the structure, which DFT may not use (8 atoms): 14 s on 4 vCPUs (AMD EPYC).", "r²SCAN single point, 10 runs (8 atoms): from 15 s (168 k-points, light settings) to 65 s (168 k-points, spin-polarised, light settings) on 4 vCPUs (AMD EPYC), summing to 6.8 min.", "r²SCAN single point (8 atoms, 432 k-points, spin-polarised): 56 s on 16 vCPUs (AMD EPYC).", "r²SCAN relaxation, 2 runs (8 atoms, spin-polarised): 22 s (80 k-points, 4 steps) and 58 s (196 k-points, 9 steps) on 16 vCPUs (AMD EPYC).", "r²SCAN single point with band energies (8 atoms, 432 k-points, bands at 197 k-points, spin-polarised): 68 s on 16 vCPUs (AMD EPYC).", "Together these used 82 vCPU-minutes."]}}